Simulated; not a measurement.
{"material": "amorphous Ga₀.₇Ta₀.₃O₁.₅₄N₀.₁₇ on SiGe", "family": "amorphous insulators on silicon, germanium and other cubic channels", "design": {"channel": "SiGe", "host": "Ga", "guest": "Ta", "share": 0.3, "nitrogen": 0.1}, "what": "one cell of amorphous Ga₀.₇Ta₀.₃O₁.₅₄N₀.₁₇", "formula": "Ga30Ta13N7O67", "method": "Quenched from the melt with the learned potential PET-MAD, which also gave the vibrations, and relaxed with its cell in r²SCAN (our DFT code). The gap with vibrations is from one snapshot, so its difference from the gap at rest is noisy. A gap is at Γ. It passes over one filled level for every 20 anions, and up to as many empty ones that are spread over fewer than ten atoms. The optical permittivity is from r²SCAN in VASP.", "check_against_measurements": {"summary": "This method failed its check, against internal photoemission from one group on 12 channels and photoemission from seven groups on silicon. Between channels, a change in the insulator's conduction edge over the channel's valence edge was 0.68 eV off (root mean square), where 0.5 was allowed and predicting no change gives 0.70. A change of insulator was 0.69 eV off for electrons, against 0.64, and 0.87 for holes, against 0.92. Without silica, both were about twice as far off as predicting no change. Against internal photoemission, the conduction edges of insulators other than silica lay 0.5 eV too low on silicon, on average, and 0.5 eV too high on germanium. Barriers for holes were 0.7 eV too high on average, and Al₂O₃'s and HfO₂'s on silicon 0.9 to 2.3 eV too high. Nine of the alloy channels weren't compared, SiGe among them. The channel's gap, which the barrier for electrons subtracts, is unchecked, as are the density, the permittivity and the bonds.", "properties": {}}, "caveats": ["By our own rule, a cell is partly crystallised if its cations' strongest Bragg peak is over half a perfect crystal's. Glassy ones have 0.15 to 0.4 of it, and some lie between.", "The hybrid's gaps of these glasses can miss those of real films by about 2 eV either way. Silica's is 9.9 eV against a measured 8.9 (Afanas'ev and Stesmans, 2000)."], "quench_ps": 14.1, "partly_crystallised": false, "density_g_cm3": 5.787, "optical_permittivity_zz": 3.757, "gap_ev": {"r2scan": 3.13, "hse06": 4.173, "dielectric_dependent_pbe0": 5.065, "dielectric_dependent_pbe0_with_vibrations": 4.869}, "cations": {"Ga": {"anions_around": 4.267, "median_bond_angstrom": 1.887}, "Ta": {"anions_around": 5.923, "median_bond_angstrom": 1.993}}, "largest_force_left_ev_angstrom": 0.037, "structure_from_learned_potential": {"lattice_angstrom": [[11.778, 0.0, 0.0], [0.0, 11.778, 0.0], [0.0, 0.0, 11.778]], "sites_fractional": [["O", 0.5828, 0.5785, 0.3422], ["O", 0.8203, 0.1888, 0.5967], ["N", 0.7726, 0.9768, 0.2907], ["O", 0.2518, 0.2034, 0.735], ["N", 0.9946, 0.5436, 0.2257], ["O", 0.5867, 0.6549, 0.109], ["O", 0.0621, 0.1356, 0.5671], ["Ta", 0.0751, 0.4902, 0.9394], ["O", 0.1949, 0.5114, 0.0447], ["O", 0.9334, 0.4326, 0.9941], ["O", 0.8184, 0.2525, 0.9241], ["N", 0.5667, 0.1777, 0.5994], ["O", 0.7489, 0.1155, 0.1183], ["O", 0.719, 0.8181, 0.4443], ["Ga", 0.164, 0.9767, 0.9672], ["O", 0.7652, 0.0243, 0.9275], ["Ga", 0.4737, 0.362, 0.8921], ["Ga", 0.2045, 0.2271, 0.8892], ["O", 0.85, 0.3081, 0.1791], ["O", 0.1319, 0.3612, 0.8729], ["O", 0.0642, 0.746, 0.6654], ["Ta", 0.1032, 0.1889, 0.4261], ["Ta", 0.4157, 0.1177, 0.9959], ["Ga", 0.6636, 0.4492, 0.3648], ["Ta", 0.8458, 0.1764, 0.259], ["O", 0.6399, 0.3759, 0.5032], ["Ga", 0.0724, 0.8903, 0.7262], ["O", 0.5535, 0.1843, 0.0794], ["O", 0.4269, 0.8871, 0.1022], ["Ga", 0.3397, 0.577, 0.0631], ["Ga", 0.9729, 0.7771, 0.9403], ["Ga", 0.9398, 0.5698, 0.3705], ["O", 0.9204, 0.7166, 0.426], ["O", 0.5145, 0.7819, 0.6555], ["Ta", 0.7794, 0.4131, 0.9314], ["O", 0.5926, 0.6019, 0.8168], ["Ga", 0.7344, 0.6571, 0.789], ["O", 0.1126, 0.1166, 0.9371], ["N", 0.3607, 0.2522, 0.9384], ["O", 0.1962, 0.9555, 0.6651], ["Ta", 0.8622, 0.8673, 0.3893], ["O", 0.5562, 0.8188, 0.8933], ["Ga", 0.0971, 0.6293, 0.1488], ["N", 0.6932, 0.958, 0.6979], ["O", 0.3273, 0.1071, 0.1257], ["Ga", 0.2286, 0.942, 0.448], ["O", 0.4629, 0.4739, 0.9966], ["O", 0.8025, 0.514, 0.8152], ["O", 0.3754, 0.3334, 0.5342], ["Ta", 0.8169, 0.9557, 0.1249], ["Ga", 0.0688, 0.7226, 0.5089], ["Ga", 0.5665, 0.4991, 0.1182], ["Ga", 0.8047, 0.9269, 0.8077], ["O", 0.348, 0.8546, 0.5057], ["O", 0.0819, 0.5839, 0.8163], ["O", 0.8367, 0.774, 0.852], ["O", 0.1064, 0.0456, 0.3465], ["Ga", 0.6352, 0.0224, 0.3531], ["O", 0.6114, 0.3856, 0.2248], ["O", 0.4324, 0.2591, 0.3137], ["Ga", 0.2927, 0.047, 0.7394], ["Ga", 0.3037, 0.8335, 0.1865], ["O", 0.8114, 0.4829, 0.3347], ["O", 0.316, 0.015, 0.8994], ["O", 0.3309, 0.6875, 0.7466], ["O", 0.9492, 0.076, 0.1729], ["Ga", 0.8663, 0.4646, 0.1756], ["Ga", 0.5185, 0.3316, 0.5992], ["O", 0.4137, 0.5226, 0.1929], ["O", 0.2947, 0.9468, 0.293], ["O", 0.5689, 0.9696, 0.4856], ["O", 0.2362, 0.6932, 0.1548], ["O", 0.0462, 0.5604, 0.4854], ["Ta", 0.6927, 0.1617, 0.97], ["O", 0.5064, 0.0668, 0.2746], ["Ga", 0.5812, 0.0698, 0.724], ["O", 0.4343, 0.0171, 0.6851], ["Ta", 0.3754, 0.7285, 0.5869], ["O", 0.2255, 0.228, 0.3012], ["O", 0.9074, 0.9636, 0.4998], ["Ta", 0.3463, 0.1045, 0.2941], ["O", 0.956, 0.22, 0.3692], ["O", 0.9246, 0.8949, 0.0267], ["O", 0.2239, 0.6577, 0.5523], ["Ta", 0.5443, 0.7941, 0.0484], ["O", 0.1656, 0.9182, 0.1128], ["Ga", 0.062, 0.9699, 0.2177], ["O", 0.0981, 0.8584, 0.8794], ["O", 0.6827, 0.8731, 0.094], ["Ga", 0.5702, 0.2317, 0.2406], ["O", 0.4455, 0.3764, 0.7369], ["Ga", 0.9216, 0.0777, 0.6084], ["O", 0.4003, 0.6941, 0.9803], ["O", 0.0175, 0.6509, 0.0131], ["N", 0.6955, 0.1868, 0.3481], ["O", 0.7368, 0.486, 0.0689], ["O", 0.9417, 0.8653, 0.2378], ["O", 0.1609, 0.3372, 0.4712], ["Ga", 0.181, 0.6274, 0.7093], ["Ga", 0.4704, 0.6923, 0.8368], ["Ga", 0.4511, 0.0702, 0.5347], ["Ga", 0.2971, 0.3404, 0.673], ["O", 0.4018, 0.7444, 0.2927], ["Ga", 0.1855, 0.4942, 0.5017], ["O", 0.6301, 0.3282, 0.914], ["N", 0.3101, 0.0886, 0.4616], ["Ta", 0.651, 0.8411, 0.5926], ["O", 0.4418, 0.6143, 0.5053], ["O", 0.56, 0.1077, 0.8783], ["O", 0.2155, 0.4712, 0.6576], ["Ta", 0.4272, 0.6008, 0.3369], ["Ga", 0.6999, 0.2179, 0.5099], ["O", 0.1147, 0.8405, 0.4231], ["O", 0.2939, 0.4956, 0.3807], ["Ga", 0.3134, 0.3368, 0.3849], ["O", 0.7406, 0.7242, 0.6491], ["O", 0.939, 0.9777, 0.7326]]}, "structure_after_r2scan": {"lattice_angstrom": [[11.438, -0.305, -0.099], [-0.305, 11.769, 0.274], [-0.099, 0.274, 11.982]], "sites_fractional": [["O", 0.5395, 0.5566, 0.3593], ["O", 0.8282, 0.1899, 0.5951], ["N", 0.7801, 0.9844, 0.2958], ["O", 0.2397, 0.206, 0.7337], ["N", 0.9959, 0.5381, 0.2327], ["O", 0.6001, 0.6481, 0.0868], ["O", 0.0538, 0.1048, 0.5523], ["Ta", 0.0899, 0.4916, 0.949], ["O", 0.2007, 0.5148, 0.0694], ["O", 0.9412, 0.4273, 0.9827], ["O", 0.8226, 0.2479, 0.9197], ["N", 0.5671, 0.1739, 0.6], ["O", 0.749, 0.113, 0.1223], ["O", 0.7126, 0.8074, 0.4292], ["Ga", 0.1552, 0.9696, 0.9624], ["O", 0.7712, 0.0141, 0.9479], ["Ga", 0.4729, 0.3448, 0.8862], ["Ga", 0.204, 0.2222, 0.8909], ["O", 0.8532, 0.3086, 0.1804], ["O", 0.1584, 0.3679, 0.8947], ["O", 0.0569, 0.7342, 0.67], ["Ta", 0.1248, 0.1855, 0.4354], ["Ta", 0.4159, 0.0951, 0.0074], ["Ga", 0.6465, 0.4488, 0.3631], ["Ta", 0.8542, 0.1724, 0.2593], ["O", 0.6456, 0.3729, 0.5012], ["Ga", 0.0613, 0.8758, 0.7325], ["O", 0.5547, 0.1778, 0.0799], ["O", 0.4231, 0.9188, 0.0757], ["Ga", 0.3561, 0.5482, 0.0413], ["Ga", 0.9667, 0.7669, 0.957], ["Ga", 0.9341, 0.5703, 0.368], ["O", 0.9121, 0.7111, 0.4246], ["O", 0.5343, 0.7771, 0.6235], ["Ta", 0.7836, 0.409, 0.9246], ["O", 0.5842, 0.6125, 0.8086], ["Ga", 0.7342, 0.6591, 0.7861], ["O", 0.1023, 0.1099, 0.9377], ["N", 0.3643, 0.2303, 0.9359], ["O", 0.1829, 0.9569, 0.6772], ["Ta", 0.8638, 0.8671, 0.3946], ["O", 0.5542, 0.8242, 0.9058], ["Ga", 0.1124, 0.6221, 0.1622], ["N", 0.6895, 0.9583, 0.7109], ["O", 0.3158, 0.1087, 0.1314], ["Ga", 0.2153, 0.9478, 0.4404], ["O", 0.47, 0.4592, 0.9858], ["O", 0.7968, 0.5144, 0.8083], ["O", 0.3799, 0.3461, 0.5296], ["Ta", 0.821, 0.9557, 0.1271], ["Ga", 0.0568, 0.7192, 0.5167], ["Ga", 0.5773, 0.4933, 0.1069], ["Ga", 0.7972, 0.9235, 0.8251], ["O", 0.3369, 0.8937, 0.5339], ["O", 0.1102, 0.5863, 0.8274], ["O", 0.8293, 0.7682, 0.8674], ["O", 0.1405, 0.0573, 0.3182], ["Ga", 0.6359, 0.0242, 0.3529], ["O", 0.6127, 0.386, 0.2209], ["O", 0.4397, 0.2598, 0.3174], ["Ga", 0.2832, 0.05, 0.746], ["Ga", 0.3119, 0.8507, 0.1819], ["O", 0.7945, 0.4951, 0.3252], ["O", 0.3065, 0.008, 0.9004], ["O", 0.3425, 0.6959, 0.7325], ["O", 0.9543, 0.0792, 0.1636], ["Ga", 0.8594, 0.4639, 0.1807], ["Ga", 0.5231, 0.3252, 0.5997], ["O", 0.4177, 0.5154, 0.1804], ["O", 0.3105, 0.937, 0.3069], ["O", 0.5745, 0.9751, 0.4898], ["O", 0.2408, 0.6989, 0.2193], ["O", 0.0384, 0.5564, 0.4875], ["Ta", 0.6949, 0.1546, 0.9737], ["O", 0.5003, 0.0727, 0.2786], ["Ga", 0.579, 0.066, 0.7296], ["O", 0.4257, 0.0187, 0.6929], ["Ta", 0.3793, 0.7529, 0.5722], ["O", 0.2295, 0.2531, 0.3026], ["O", 0.8502, 0.9463, 0.5285], ["Ta", 0.3343, 0.1147, 0.2919], ["O", 0.9734, 0.2036, 0.3618], ["O", 0.9252, 0.8828, 0.0394], ["O", 0.2215, 0.6681, 0.5481], ["Ta", 0.5385, 0.7914, 0.0597], ["O", 0.1681, 0.9124, 0.111], ["Ga", 0.068, 0.9765, 0.2063], ["O", 0.0905, 0.8475, 0.8847], ["O", 0.677, 0.8699, 0.1152], ["Ga", 0.5763, 0.2281, 0.2397], ["O", 0.4498, 0.3684, 0.7322], ["Ga", 0.9107, 0.0665, 0.6165], ["O", 0.3891, 0.6881, 0.9778], ["O", 0.0326, 0.6452, 0.0233], ["N", 0.7025, 0.1872, 0.349], ["O", 0.743, 0.4791, 0.0587], ["O", 0.9433, 0.8719, 0.246], ["O", 0.1546, 0.3315, 0.4893], ["Ga", 0.1893, 0.6279, 0.7037], ["Ga", 0.4687, 0.7031, 0.8394], ["Ga", 0.4431, 0.0617, 0.5394], ["Ga", 0.2952, 0.3419, 0.6658], ["O", 0.4514, 0.7532, 0.2093], ["Ga", 0.1804, 0.4937, 0.4989], ["O", 0.6314, 0.3196, 0.912], ["N", 0.297, 0.0993, 0.462], ["Ta", 0.6803, 0.8553, 0.585], ["O", 0.4088, 0.7064, 0.4319], ["O", 0.5614, 0.0948, 0.8855], ["O", 0.2196, 0.4755, 0.6521], ["Ta", 0.4056, 0.6197, 0.3009], ["Ga", 0.7029, 0.2167, 0.508], ["O", 0.0762, 0.8637, 0.4489], ["O", 0.2853, 0.5035, 0.3755], ["Ga", 0.3315, 0.3527, 0.378], ["O", 0.7617, 0.738, 0.6525], ["O", 0.9347, 0.9705, 0.7434]]}, "run_times": ["r²SCAN and HSE06 on the channel's crystal in our DFT code (8 atoms): 40 s on 16 vCPUs (AMD EPYC).", "melt, quench and vibrations of the glass with PET-MAD, 6 runs (117 atoms): 1,691 to 1,988 s each on 4 vCPUs (AMD EPYC, Intel Xeon).", "r²SCAN relaxation of the glass in our DFT code, 6 runs (117 atoms): 135 to 713 s each on 16 vCPUs (AMD EPYC, Intel Xeon).", "levels of the glass in our DFT code, once with HSE06 and twice with dielectric-dependent PBE0, 6 runs (117 atoms): 462 to 620 s each on 16 vCPUs (AMD EPYC, Intel Xeon).", "melt and quench of the insulator on the channel with PET-MAD, 10 runs (239 atoms): 465 to 1,227 s each on 16 vCPUs (AMD EPYC, Intel Xeon).", "r²SCAN relaxation of the stack in our DFT code, 10 runs (239 atoms): 281 to 598 s each on 16 vCPUs (AMD EPYC, Intel Xeon)."]}